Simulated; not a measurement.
{"formula": "MnTiSb2O8", "space_group": "Cmmm", "property": "Mössbauer parameters", "of": {"nucleus": "121Sb"}, "method": {"name": "r²SCAN", "program": "dft", "known_error": "In our tests its isomer shifts missed 16 measured ones by 0.5 mm/s on average, and its quadrupole couplings missed 83 measured ones of various elements, three of them Sb's, by 10% in the median."}, "notes": ["Those differ slightly, which adds to the error of any difference between the runs, and can by itself fail a check.", "The parameters are for atoms at rest. Velocities are for the γ ray of 37.13 keV. They are calculated without the U, on the structure and in the magnetic order that r²SCAN+U gave. The coupling is eQVzz, for the ground level's tabulated quadrupole moment Q of −543 mb (Stone, IAEA, INDC(NDS)-0833, 2021).", "The hyperfine field rests on the calculated magnetic order, leaves out its orbital and dipolar parts, and isn't given as a value. At Sb in Pd₂MnSb it was 15% too large (Phys. Rev. C 13, OSTI 7362589).", "The isomer shift is against InSb, from the density at the nucleus by a straight line that is fitted to the measured shifts of 16 sites. In our tests that line put InSb itself at +0.47 mm/s, and not at zero. How well it ranks similar crystals hasn't been tested.", "Spin–orbit coupling is left out, which can move the gradients at and beside Sb. In our tests it moved some heavy elements' by next to nothing, and Bi's in Bi₂Se₃ by over half.", "The gradients are those of the magnetic state, whose order, uneven filling of the orbitals or slight distortion can give a site a gradient or an asymmetry that the structure's symmetry forbids.", "The remaining notes are on the crystal's structure and ground state.", "In our tests on oxides of divalent Mn or Ni, the gap in r²SCAN with a U was mostly too narrow, by up to 1.8 eV.", "r²SCAN+U can choose the wrong magnetic order, or give one to a crystal that really has none."], "structure": {"cell": {"a": 6.527, "b": 6.781, "c": 6.213}, "sites": [["Mn", "2a", 0, 0, 0], ["Ti", "2d", 0, 0, 0.5], ["Sb", "4l", 0, 0.5, 0.2507], ["O", "4i", 0, 0.3141, 0], ["O", "4j", 0, 0.3044, 0.5], ["O", "8o", 0.2008, 0, 0.2716]], "relaxed_in": "r²SCAN+U (U = 1.7 eV on Mn and 1.4 eV on Ti)", "starting_structure": "a calculated one from the Alexandria database"}, "values": {"sites": {"Sb": {"isomer_shift_mm_per_s": 7.59, "quadrupole_coupling_mm_per_s": -4.71, "Vzz_1e21_V_per_m2": 10.8, "asymmetry": 0.65, "Vzz_axis": "along b", "contact_hyperfine_field_T": null}}}, "ground_state": {"method": "r²SCAN+U", "program": "dft", "energy_above_hull_meV_per_atom": 23, "magnetic_order": "antiferromagnetic"}, "notes_on_the_results": {"notes": ["At Sb the calculation gives a contact hyperfine field of zero.", "By Löwdin's projections, Sb's valence shell holds 1.01 s and 1.74 p electrons, of which the p orbital along the axis of Vzz holds 0.57 electrons, and the two across it 0.59 each on average. These counts move charge from anions to cations, so they compare only between sites with like neighbours, and to about 0.03 electron. In our tests an imbalance of under 0.2 electron followed the gradient poorly. In a few test crystals an s electron was worth about −19 mm/s of shift, and a p electron +1."]}, "run_times": {"this_property": ["r²SCAN single point (24 atoms, 32 k-points, spin-polarised): 25 s on 4 vCPUs (AMD EPYC).", "r²SCAN single point (24 atoms, 128 k-points, spin-polarised): 18 s on 16 vCPUs (AMD EPYC).", "r²SCAN single point with electric field gradients (24 atoms, 128 k-points, spin-polarised): 20 s on 16 vCPUs (AMD EPYC).", "r²SCAN single point (24 atoms, 128 k-points, spin-polarised): 28 s on 16 vCPUs (AMD EPYC).", "Together these used 19 vCPU-minutes."]}}